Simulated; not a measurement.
{"formula": "Ba2V2O7", "space_group": "P-1", "property": "Seebeck coefficient against doping and temperature", "of": {"carriers": "holes"}, "method": {"name": "Boltzmann equation at a constant relaxation time, on HSE06's bands with spin–orbit coupling, as our own script fitted them to its levels and r²SCAN's", "program": "The DFT code and BoltzTraP2 26.3.1", "known_error": "In our only tests with gaps over 1 eV in r²SCAN, on three oxides and TiCoSb, whose gaps reach 2.2 eV, it fell short of all 14 measured coefficients, typically by a third."}, "notes": ["BoltzTraP2 interpolated the bands from 133 k-points that symmetry leaves distinct, and misses further points near the edges by about 1 meV.", "Each mass is that of one parabolic band with as many holes and the same conductivity or Seebeck coefficient.", "The values without an axis are for grains of all orientations side by side. In so low a symmetry the axes are the conductivity's principal ones, which are found anew at each doping and temperature.", "While one sign of carrier conducts, the coefficient depends on how the relaxation time changes with energy, and not on its length. The second set of values has scattering in proportion to the density of states, which in doped crystals missed measurements by more, nearly always falling short, and sometimes had the wrong sign.", "The highest power factor is sought among the dopings of 10¹⁷ to 10²¹ per cm³ that give the coefficient the carriers' own sign, and leave the Fermi level within 0.5 eV of the gap.", "Doping only moves the Fermi level in the static crystal's bands, which is crude at 10²¹ per cm³. Phonon drag and polarons are left out, and whether the crystal can be so doped or so heated isn't calculated.", "The remaining notes are on the crystal's structure and ground state.", "A crystal with this formula and space group has been made, but this one began from another, predicted structure, and needn't have the same arrangement of atoms.", "In our tests on thirteen oxides of pentavalent V, the gap in r²SCAN was from 13% narrower than the measured one to 30% wider, and more often wider."], "caution": "The crystal's structure or ground state is in some doubt; see the notes after the results.", "structure": {"cell": {"a": 7.105, "b": 7.378, "c": 7.632, "alpha": 89.06, "beta": 63.13, "gamma": 84.05}, "sites": [["Ba", "2i", 0.1986, 0.4334, 0.2257], ["Ba", "2i", 0.2591, 0.8558, 0.8059], ["V", "2i", 0.2126, 0.947, 0.3433], ["V", "2i", 0.3324, 0.339, 0.7347], ["O", "2i", 0.0357, 0.8978, 0.6071], ["O", "2i", 0.1516, 0.2315, 0.9286], ["O", "2i", 0.2174, 0.4335, 0.5983], ["O", "2i", 0.2221, 0.7986, 0.1799], ["O", "2i", 0.3699, 0.1104, 0.2334], ["O", "2i", 0.3984, 0.5082, 0.8406], ["O", "2i", 0.4453, 0.8187, 0.4017]], "relaxed_in": "r²SCAN", "starting_structure": "a guess, made by putting other elements into another crystal's structure, and relaxing or resizing it with learned potentials"}, "values": {"net_doping_per_cm3": [1e+18, 1e+19, 1e+20, 1e+21], "seebeck_coefficient_microvolt_per_K": {"300 K": [724, 526, 327, 125], "600 K": [761, 563, 364, 161], "900 K": [792, 593, 395, 195]}, "seebeck_coefficient_with_scattering_by_density_of_states_microvolt_per_K": {"300 K": [701, 503, 306, 112], "600 K": [748, 549, 351, 148], "900 K": [776, 578, 379, 178]}, "seebeck_coefficient_by_axis_microvolt_per_K": {"best conducting": {"300 K": [726, 527, 328, 125], "600 K": [757, 559, 360, 155], "900 K": [782, 584, 385, 184]}, "second": {"300 K": [726, 528, 330, 128], "600 K": [770, 571, 372, 172], "900 K": [804, 606, 407, 209]}, "third": {"300 K": [708, 510, 312, 114], "600 K": [777, 579, 381, 188], "900 K": [834, 636, 438, 245]}}, "conductivity_over_relaxation_time_1e18_per_ohm_m_s": {"300 K": [0.0058, 0.058, 0.57, 5.1], "600 K": [0.0039, 0.038, 0.38, 3.3], "900 K": [0.0026, 0.026, 0.26, 2.3]}, "conductivity_over_relaxation_time_by_axis_1e18_per_ohm_m_s": {"best conducting": {"300 K": [0.013, 0.12, 1.2, 11], "600 K": [0.0083, 0.082, 0.81, 7.1], "900 K": [0.0054, 0.054, 0.54, 4.7]}, "second": {"300 K": [0.0036, 0.035, 0.35, 3.2], "600 K": [0.0025, 0.025, 0.24, 2.2], "900 K": [0.0018, 0.018, 0.17, 1.6]}, "third": {"300 K": [0.0013, 0.013, 0.13, 1.0], "600 K": [0.00085, 0.0085, 0.084, 0.74], "900 K": [0.00066, 0.0066, 0.066, 0.61]}}, "fermi_level_below_the_valence_band_top_eV": {"300 K": [-0.17, -0.11, -0.05, 0.03], "600 K": [-0.38, -0.26, -0.14, -0.01], "900 K": [-0.61, -0.43, -0.25, -0.06]}, "conductivity_mass_in_electron_masses": {"300 K": [4.9, 4.9, 4.9, 5.5], "600 K": [7.3, 7.3, 7.4, 8.4], "900 K": [11, 11, 11, 12]}, "seebeck_mass_in_electron_masses": {"300 K": [6.0, 6.0, 5.9, 4.7], "600 K": [4.0, 4.0, 3.9, 3.4], "900 K": [3.4, 3.4, 3.3, 3.1]}, "highest_power_factor_over_relaxation_time_1e10_W_per_m_K2_s": {"300 K": 9.6, "600 K": 9.1, "900 K": 8.8}, "doping_at_that_power_factor_per_cm3": {"300 K": 5e+20, "600 K": 7e+20, "900 K": 1e+21}, "seebeck_coefficient_at_that_power_factor_microvolt_per_K": {"300 K": 190, "600 K": 199, "900 K": 198}, "gap_of_these_bands_eV": 4.46}, "ground_state": {"method": "r²SCAN", "program": "dft", "energy_above_hull_meV_per_atom": 48, "magnetic_order": "none"}, "notes_on_the_results": {"notes": ["The bands are r²SCAN's, corrected by a fit to HSE06's own levels at 40 k-points. Near the edges the fit misses a point that is left out of it by about 3 meV, on average.", "The bands have a gap of 4.46 eV, against a gap of 3.19 eV in r²SCAN with spin–orbit coupling.", "Within 0.3 eV of their top, the valence bands have maxima at a point near k = (0.23, 0.29, 0.37) (2 valleys), at a point near k = (−0.23, 0.06, 0.25) (2 valleys, 0.22 eV lower) and at a point near k = (0, 0.33, −0.02) (2 valleys, 0.29 eV lower). Here k is in the reciprocal axes of the conventional cell. Valleys with a barrier of under 15 meV between them count as one.", "The remaining notes are on the crystal's structure and ground state.", "The crystal lies 48 meV per atom above another structure of this formula, one from the Materials Project in space group P-1 too but with its atoms arranged differently."]}, "run_times": {"this_property": ["r²SCAN+SOC single point with band energies, 4 runs (22 atoms, 36 k-points): from 25 s (bands at 46 k-points) to 92 s (bands at 74 k-points) on 16 vCPUs, summing to 3.6 min.", "Gaussian-process model of a hybrid's correction to the bands, 3 runs: 1 to 2 s each on 4 vCPUs (AMD EPYC), summing to 5 s.", "HSE06+SOC single point with band energies, 4 runs (22 atoms, 18 k-points, light settings): from 98 s (bands at 9 k-points) to 3.3 min (bands at 6 k-points) on 32 vCPUs (Intel Xeon), summing to 10 min.", "BoltzTraP2, band interpolation and Boltzmann transport (22 atoms, 22 bands, 133 irreducible k-points): 5 s on 4 vCPUs (AMD EPYC).", "BoltzTraP2, band interpolation and search for valleys (22 atoms, 22 bands, 133 irreducible k-points): 3 s on 4 vCPUs (AMD EPYC).", "Together these used 6.5 vCPU-hours."]}}